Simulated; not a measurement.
{"formula": "Ba4B2ON4", "space_group": "Cmce", "property": "doping limits", "method": {"name": "r²SCAN supercells of the charged native defects, at one k-point, corrected for their size, and set against HSE06's band edges", "program": "VASP 6.6.1, with our DFT code for the band edges and the permittivity, and pydefect 0.10.1 for the correction", "known_error": "Where two crystals' limits differed by 0.75 eV or more, the one with the lower value had reached the higher measured carrier density in 26 of 26 p-type pairs, mostly against three oxides, and 36 of 47 n-type ones, and in wide gaps the limits can be too hopeful by 0.7 eV or more."}, "notes": ["The limits are from vacancies of Ba, B, O and N; the vacancy of a whole BN₂ ion; interstitial Ba, B, O and N; the antisites O on N, O on Ba, O on B, N on Ba, N on B, Ba on O, Ba on N, B on O, N on O and B on N. Net charges are in brackets, with any spin. With its electrons paired, each is taken at its usual charges, or, if it has none, at growing charges of both signs, up to one that is too great for it, and beyond 4 only as far as its ions' full charges lead. Unpaired electrons are tried where one of those states has a level for them. A listed state needn't be the defect's stable one anywhere in the gap, and at a high charge may include carriers that the host traps beside it. No molecular ion was calculated as an interstitial. The supercell has 66 atoms, and its images lie 10.3 Å apart. There, at one mean-value k-point, away from Γ, VASP relaxed 152 defect structures with PBEsol, and then, with r²SCAN, each defect's best at each charge that it held. A relaxation stops, often at its first step in the second functional, once it is predicted to gain under 4 meV more in the first or 8 meV in the second, and that gain is counted. One that runs out of steps may have up to 50 meV left. The size correction (after Kumagai and Oba) uses a static permittivity of 16.3 to 18.0 by axis.", "A limit is the Fermi level at which the first of these native defects costs nothing, and says nothing of whether a dopant dissolves or is shallow.", "The remaining notes are on the crystal's structure and ground state.", "The gap in r²SCAN is typically 20 to 30% too narrow, by our tests."], "values": {"host_band_gap_eV": 4.0, "p_type_limit_above_valence_band_eV": 1.57, "n_type_limit_below_conduction_band_eV": null, "growth_for_these_limits": "the best for each doping"}, "structure": {"cell": {"a": 15.813, "b": 7.295, "c": 7.323}, "sites": [["Ba", "8d", 0.1741, 0, 0], ["Ba", "8f", 0, 0.1936, 0.3065], ["B", "8d", 0.3623, 0, 0], ["O", "4a", 0, 0, 0], ["N", "16g", 0.1342, 0.13, 0.6289]], "relaxed_in": "r²SCAN", "starting_structure": "a measured one from the Crystallography Open Database"}, "ground_state": {"method": "r²SCAN", "program": "our DFT code", "energy_above_hull_meV_per_atom": 0, "magnetic_order": "none"}, "notes_on_the_results": {"notes": ["Aligned by the mean electrostatic potential, HSE06's valence-band top lies 0.53 eV below r²SCAN's, and its conduction-band bottom 0.27 eV above r²SCAN's, whose gap is 3.20 eV with the supercell's settings. The chemical potentials are bounded by the crystal's competing phases, calculated in our DFT code with r²SCAN at 0 K, and by N₂ and O₂ at 1000 K and 1 bar, with free energies from CODATA and the NIST-JANAF tables. Any lower form of its own formula is ignored.", "p-type limit: 1.57 eV, counted from the valence-band top into the gap. With the Fermi level there, the O vacancy (2+) costs nothing. This is in the growth that favours p-type doping most, with chemical potentials, counted from the elements at 0 K, of −1.02 eV for Ba, −1.94 eV for B, −4.50 eV for O and −1.03 eV for N, in equilibrium with N₂ gas at 1000 K and 1 bar, solid BaO from the Materials Project and solid BaBON (structure by analogy). The limit depends on how stable solid BaBON really is, for which only a predicted structure was used.", "In that growth, with the Fermi level at the valence-band top, the formation energies, in the order in which the donors would pin it, are −3.13 eV for the O vacancy (2+), −2.83 eV for the BN₂ vacancy (2+, spin 1/2), −3.96 eV for the BN₂ vacancy (3+), −1.29 eV for the O vacancy (+, spin 1/2), −1.17 eV for O on N (+), −2.86 eV for interstitial B (3+), −1.79 eV for interstitial Ba (2+), −1.08 eV for N on B (2+), −1.55 eV for Ba on N (3+), −0.28 eV for the N vacancy (+), −0.09 eV for interstitial B (2+, spin 1/2), 0.02 eV for B on O (3+), 0.70 eV for Ba on N (2+, spin 1/2), 1.14 eV for interstitial N (3+), 0.62 eV for N on B (+, spin 1/2), 1.63 eV for interstitial N (2+, spin 1/2), 1.72 eV for B on O (2+, spin 1/2), 1.36 eV for interstitial Ba (+, spin 1/2), 2.07 eV for interstitial N (+, spin 1), 3.45 eV for Ba on N (+), 5.17 eV for B on O (+, spin 1), 5.29 eV for O on B (+) and 5.35 eV for N on Ba (+). For Ba on O (2+), Ba on O (4+) and B on O (5+) there is only a rough estimate from PBEsol, by which each would pin the Fermi level later. Around the O vacancy (2+), its 6 nearest Ba (at first 2.65 to 2.75 Å away) move about 0.15 Å outwards.", "n-type limit: not settled, since the atoms didn't settle around one form of N on Ba (5−), which might pin first. The structures that did settle put it at 0.40 eV or more, counted from the conduction-band bottom into the gap. With the Fermi level at that value, the Ba vacancy (2−) and N on O (−) cost nothing. This is with chemical potentials, counted from the elements at 0 K, of −0.04 eV for Ba, −1.69 eV for B, −5.50 eV for O and −1.88 eV for N, in equilibrium with solid Ba₃B₂N₄ from the Materials Project and solid Ba₂O from our own calculations. The limit depends on how stable solid Ba₂O really is, for which only a predicted structure was used.", "In that growth, with the Fermi level at the conduction-band bottom, the formation energies, in the order in which the acceptors would pin it, are −0.80 eV for the Ba vacancy (2−), −0.40 eV for N on O (−), −0.43 eV for the B vacancy (3−), −0.10 eV for interstitial O (2−), −0.02 eV for O on Ba (4−), 0.29 eV for interstitial N (3−), 0.50 eV for N on Ba (5−), 1.02 eV for N on Ba (4−, spin 1/2), 0.82 eV for the B vacancy (2−, spin 1/2), 1.34 eV for the N vacancy (3−), 1.69 eV for O on Ba (3−, spin 1/2), 1.18 eV for the N vacancy (2−, spin 1/2), 1.42 eV for interstitial N (2−, spin 1/2), 1.74 eV for B on N (2−), 3.94 eV for Ba on N (4−, spin 1/2), 3.03 eV for N on Ba (3−), 3.86 eV for Ba on N (3−), 4.15 eV for B on O (3−), 1.48 eV for the N vacancy (−, spin 1), 1.88 eV for interstitial N (−), 3.99 eV for Ba on N (2−, spin 1/2), 4.05 eV for O on Ba (2−), 4.06 eV for B on O (2−, spin 1/2), 4.34 eV for N on Ba (2−, spin 1/2), 2.62 eV for interstitial O (−, spin 1/2), 2.79 eV for B on N (−, spin 1/2), 3.03 eV for the Ba vacancy (−, spin 1/2), 4.25 eV for Ba on N (−), 4.46 eV for B on O (−, spin 1), 5.71 eV for O on B (−), 7.08 eV for N on Ba (−) and 7.21 eV for O on Ba (−, spin 1/2). Where a defect costs more at a greater charge, by these energies it never takes that charge with the Fermi level in the gap. For O on B (3−), O on B (5−), a lower form of N on Ba (−), Ba on O (2−) and Ba on O (4−) there is only a rough estimate from PBEsol, by which each would pin the Fermi level later. Around the Ba vacancy (2−), its 2 nearest O (at first 2.65 Å away) move about 0.1 Å outwards, its 6 nearest N (at first 2.80 to 3.21 Å away) move by 0.1 to 0.4 Å outwards, and its 2 nearest B (at first 2.96 Å away) move by under 0.05 Å on average.", "HSE06 often falls short in a gap this wide. DD-RSH-CAM, a hybrid whose exact exchange follows the crystal's screening in r²SCAN, puts the band edges 4.9 eV apart, by our DFT code and without spin–orbit coupling. In oxides that is often 0.5 eV or more too wide. With its edges in place of HSE06's, the same defects would give a p-type limit of 2.10 eV. In our tests on four oxides and nitrides, published n-type limits lay within about 0.2 eV of DD-RSH-CAM's, and three p-type ones between the two hybrids'.", "The N vacancy (3+), the N vacancy (2+), interstitial N (4+), O on Ba (2+), O on Ba (+), O on B (3+), O on B (2+), N on Ba (3+), N on Ba (2+), Ba on N (5+) and Ba on N (4+) are left out, since each doesn't hold that charge here, and takes electrons from the valence band or from distant atoms. Whether a defect holds a charge was tested only in PBEsol or r²SCAN, so a state that is left out might be held with the Fermi level between r²SCAN's band edge and HSE06's. A hole or an electron in a wide orbital that is made of a band's own states is taken to move with that band's edge from r²SCAN to HSE06. The formation energies above include that change, which is 0.53 eV for the Ba vacancy (−, spin 1/2)."]}, "run_times": {"this_property": ["Our DFT code, r²SCAN single point (22 atoms, 36 k-points): 8 s on 4 vCPUs (AMD EPYC).", "Our DFT code, HSE06 single point with band energies, 2 runs (22 atoms, 3×3×3 k-mesh): 55 s (bands at 1 k-point) and 2.9 min (bands at 2 k-points) on 16 vCPUs.", "Our DFT code, r²SCAN single point with band energies (22 atoms, 48 k-points, bands at 4 k-points): 15 s on 4 vCPUs (AMD EPYC).", "Our DFT code, r²SCAN DFPT Γ-point phonons, permittivity and Born charges with their ground state (22 atoms, 36 k-points, further k-points of its own for the field's response): 55 s on 16 vCPUs (AMD EPYC).", "pydefect, finite-size charge corrections, 223 runs: 1 to 4 s each on 4 vCPUs, summing to 8.6 min.", "Our DFT code, r²SCAN DFPT permittivity and Born charges with their ground state (22 atoms, 36 k-points, further k-points of its own for the field's response): 16 s on 16 vCPUs (AMD EPYC).", "Our DFT code, RPA@r²SCAN dielectric matrix at one q-point with its ground state (22 atoms, 4 k-points, 1,762 empty bands, 150 eV screening cutoff): 59 s on 16 vCPUs (AMD EPYC).", "Our DFT code, DD-RSH-CAM single point (22 atoms, 3×3×3 k-mesh): 2.1 min on 16 vCPUs (Intel Xeon).", "Our DFT code, DD-RSH-CAM's screened stand-in single point with band energies (22 atoms, 3×3×3 k-mesh, bands at 2 k-points): 75 s on 16 vCPUs (AMD EPYC).", "Its runs, timed or not, include those on the perfect crystal, and any on an element, but not those behind its hull of competing phases."]}}